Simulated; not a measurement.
{"formula": "Cs2RbTiCl6", "space_group": "C2/m", "property": "magnetic ordering temperature, exchange couplings and magnons", "method": {"name": "r²SCAN+U+rVV10 (U = 1.4 eV on Ti) fit to collinear orders' energies, with a classical Monte Carlo", "program": "The DFT code and UppASD 6.0.2", "known_error": "On oxides and fluorides with a U it was mostly too low, and came within a quarter of the measured ordering temperature for 7 of 9 in our first test but only 1 of 11 in a second, where it gave 0.1 to 2 times the measured one, and it was far too high for a ferromagnetic iodide."}, "notes": ["These values belong to the calculated collinear order, which may well not be the real one, and another order would have others.", "The couplings are from the energies of collinear orders, with the relaxed crystal held. 14 runs were made, in cells of up to 40 atoms. The k-meshes have 12 to 18 points.", "The model leaves out anisotropy, which can hold a collinear order against a small gain.", "The Curie–Weiss temperature is much rougher than an ordering temperature, and can have the wrong sign where couplings compete.", "A coupling's neighbours are the number of such pairs that an atom of its first site has, on average.", "With the same couplings, quantum spins S would have mean-field and Curie–Weiss temperatures (S + 1)/S times as large as these classical ones.", "With a U the couplings and magnons may still be too strong. Classical spins order too low, which can hide that in the temperature.", "The remaining notes are on the crystal's structure and ground state.", "The crystal's structure is within 0.1 Å of space group I4/m.", "In our tests on five chlorides and bromides, the gap in r²SCAN with a U was up to 1.5 eV too narrow.", "r²SCAN+U+rVV10 can choose the wrong magnetic order, or give one to a crystal that really has none.", "A U can give moments to a compound with one d electron that really has none, as it does the metal SrVO₃, and VO₂, whose ions really pair.", "With a U, an order of the d orbitals can distort a crystal far more than it really does."], "caution": "Some of these results are doubtful; see the notes after them.", "structure": {"cell": {"a": 10.766, "b": 11.156, "c": 7.595, "beta": 134.75}, "sites": [["Cs", "4g", 0, 0.2506, 0], ["Rb", "2c", 0, 0, 0.5], ["Ti", "2d", 0, 0.5, 0.5], ["Cl", "4h", 0, 0.2789, 0.5], ["Cl", "4i", 0.2295, 0, 0.3956], ["Cl", "4i", 0.3311, 0, 0.0611]], "relaxed_in": "r²SCAN+U+rVV10 (U = 1.4 eV on Ti)", "starting_structure": "a calculated one from the Alexandria database"}, "values": {"curie_temperature_K": null, "mean_field_temperature_K": null, "curie_weiss_temperature_K": -0.15, "model_keeps_the_order": false, "magnon_bandwidth_meV": null, "mean_spins_with_what_they_induce_μB": {"Ti": 1.0}, "chief_couplings": [{"pair": "Ti–Ti", "distance_Å": 7.6, "neighbours": 2, "J_meV": -0.01}, {"pair": "Ti–Ti", "distance_Å": 7.76, "neighbours": 4, "J_meV": -0.02}, {"pair": "Ti–Ti", "distance_Å": 7.76, "neighbours": 4, "J_meV": 0.01}]}, "ground_state": {"method": "r²SCAN+U+rVV10", "program": "dft", "energy_above_hull_meV_per_atom": 8, "magnetic_order": "ferromagnetic", "kind_of_order_is_decided_in_this_method": false}, "notes_on_the_results": {"notes": ["They are fitted to E = −Σ J e·e over pairs of unit vectors, so a positive J favours parallel spins. There are 4 couplings, out to 7.8 Å, which take in those of longer bonds. Of the couplings, 1 is too small to tell from none, and taken as none. The fit misses the energies by 0.00 meV per spin, where those energies span 0.10 meV per spin. One of the orders lies 0.08 meV per spin below the calculated order.", "All of one atom's couplings add up to: Ti −0.04 meV.", "Cooled in UppASD, the model ends in another collinear order, 0.08 meV per spin below this order. In that state the Ti–Ti pairs at 7.60 Å that are parallel in this order have a mean cosine of −1.00, and the Ti–Ti pairs at 7.76 Å that are parallel in this order have a mean cosine of 0.00.", "In a classical Monte Carlo (UppASD) the cooled state orders at 0.35 K, against 0.45 K in mean field. Since that state isn't the collinear order that was calculated, neither of its temperatures is given as a value.", "The remaining notes are on the crystal's structure and ground state.", "The crystal's relaxation moved far from the starting structure.", "The crystal's relaxation began in space group Fm-3m with 10 atoms in the primitive cell, and didn't keep that symmetry.", "The magnetic order is undecided, since the lowest states are too close to rank with confidence. The spins lie 7.6 Å or more apart and hardly couple, so they would be paramagnetic at all but the lowest temperatures.", "The gap depends on the order: in r²SCAN+U+rVV10 and on the same k-points, another state, with opposed spins and no net moment, has a gap that is 0.13 eV wider."]}, "run_times": {"this_property": ["r²SCAN+U+rVV10 single point, 14 runs (spin-polarised): from 10 s (20 atoms, 18 k-points) to 28 s (40 atoms, 12 k-points) on 16 vCPUs, summing to 4.0 min.", "UppASD, classical Heisenberg Monte Carlo temperature scan with the model's ground state (1 spin and 5 couplings per cell, supercells of some thousands of spins): 18 s on 16 vCPUs (Intel Xeon).", "Together these used 68 vCPU-minutes."]}}